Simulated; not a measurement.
{"material": "amorphous Ta₅₄Nb₄₆ oxide", "family": "optical oxide films and glasses", "design": {"base": "Ta", "second": "Nb", "second_percent": 46, "third": null, "third_percent": 0, "fourth": null, "fourth_percent": 0}, "nominal_atomic_percent": {"Nb": 13.14, "O": 71.43, "Ta": 15.43}, "method": "One cell of this glass, which learned potentials quenched from the melt and DFT then relaxed. One cell's values scatter about the glass's. Springs kept the hot anions from pairing. So fast a quench leaves more disorder than a real glass has, and the composition may really crystallise or unmix. VASP then calculated the cells in r²SCAN+rVV10 at one k-point, without spin. A cell counts as relaxed if no force is over 0.15 eV/Å. A learned potential proposes how the ions follow a strain or a field, and directions in which it slides are pinned. That can leave one cell's modulus a fifth too high. The moduli are Voigt's averages, an upper bound. Neighbours are counted within 1.32 times the cation's usual distance to its three nearest anions, and their means are over the cations. The mean bond length averages each kind of bond's median. The formation energy is from the elements' crystals and molecules, whose runs had their own cutoff and k-meshes, with no correction. The electrons' responses are plain r²SCAN's. The spectrum is of independent electrons on a finer mesh, with the empty bands raised by HSE06's shift. Tauc's line is fitted where α is 30,000 to 200,000 per cm, and no gap is given where it ends well below the cells' lowest transitions. The index is at 633 nm, from ε∞ in a finite field, with that spectrum's dispersion.", "check_against_measurements": {"summary": "Against measurements on dense films and bulk glasses of oxides and oxynitrides, this method's mean error, and its root-mean-square error in a change, were: density 1% low and 5% (45 cases); Young's modulus 18% low and 21% (29 cases); index 1% high and 3% (34 cases); dielectric constant κ 3% low and 37% (76 cases); Tauc gap 13% low and 23% (31 cases, and 1 with no value). Over amorphous materials of all sorts, they were 1% high and 2% for 50 bond lengths, and 1% high and 13% for 53 coordination numbers. No formation energy or thermal conductivity was compared.", "properties": {"density": {"bar": "met", "least_change_taken_as_resolved": "12%"}, "Young's modulus": {"bar": "missed, with an error in a change of 21% (23% among films), against a bar of 11% and 64% for predicting no change", "least_change_taken_as_resolved": "26%"}, "refractive index": {"bar": "missed, with an error in a change of 4.1% among films, against a bar of 3.5% and 19% for predicting no change", "least_change_taken_as_resolved": "7%"}, "dielectric constant κ": {"bar": "missed, with an error in a change of 37% (45% among films), against a bar of 15% and 90% for predicting no change", "least_change_taken_as_resolved": "57%"}, "Tauc gap": {"bar": "missed, with an error in a change of 23%, against a bar of 9% and 39% for predicting no change", "least_change_taken_as_resolved": "26%"}, "mean bond length": {"bar": "missed, with an error in a change of 2.7% among films, against a bar of 2% and 22% for predicting no change", "least_change_taken_as_resolved": "4%"}, "mean coordination number": {"bar": "missed, with an error in a change of 13% (15% among films), against a bar of 10% and 69% for predicting no change", "least_change_taken_as_resolved": "17%"}}}, "atoms_in_the_cell": {"Nb": 12, "O": 70, "Ta": 16}, "density_g_per_cm3": 5.87, "youngs_modulus_gpa": 73.944, "mean_coordination": 5.571, "mean_bond_length_angstrom": 1.954, "formation_energy_ev_per_atom": -2.93, "bulk_modulus_gpa": 52.384, "shear_modulus_gpa": 29.233, "failures": [], "structure_from_the_learned_potential": {"cubic_cell_side_angstrom": 11.367, "positions_angstrom": {"Nb": [[1.265, 4.547, 8.458], [3.284, 9.199, 8.423], [10.842, 7.322, 4.291], [1.249, 2.879, 5.491], [10.302, 0.888, 1.401], [2.255, 6.151, 5.492], [1.154, 5.432, 2.461], [3.728, 10.677, 0.268], [4.513, 9.816, 3.137], [5.765, 3.684, 1.339], [0.038, 9.819, 11.198], [4.906, 6.375, 3.934]], "O": [[8.321, 1.43, 9.602], [8.381, 0.212, 0.889], [0.77, 2.81, 9.692], [9.987, 0.401, 3.492], [5.321, 9.7, 4.921], [5.233, 7.921, 3.059], [5.459, 0.062, 0.079], [9.474, 3.714, 8.778], [1.687, 0.21, 8.832], [0.291, 10.679, 6.01], [6.503, 3.718, 9.25], [1.897, 5.933, 7.381], [10.728, 0.983, 8.174], [2.578, 4.164, 5.396], [10.604, 10.28, 1.436], [0.294, 7.92, 11.201], [9.062, 6.554, 3.727], [5.024, 4.546, 11.242], [10.37, 9.084, 4.247], [11.132, 2.734, 4.427], [10.83, 0.517, 10.897], [7.165, 8.342, 7.33], [4.632, 7.988, 7.9], [8.654, 5.072, 10.903], [5.893, 11.018, 2.949], [2.175, 6.185, 1.002], [10.796, 4.928, 1.702], [2.989, 6.188, 3.563], [7.79, 5.428, 7.228], [5.37, 4.92, 2.939], [4.108, 6.643, 5.751], [2.804, 3.313, 8.282], [8.684, 3.973, 4.92], [4.763, 0.968, 5.29], [10.637, 9.764, 9.439], [6.53, 6.403, 5.331], [0.312, 7.222, 2.636], [9.916, 2.657, 0.082], [2.816, 7.888, 9.889], [0.341, 5.658, 9.686], [3.966, 10.349, 9.687], [7.565, 4.371, 1.932], [4.396, 2.584, 1.936], [6.733, 6.453, 9.149], [4.89, 5.134, 7.824], [1.955, 3.71, 2.212], [3.483, 10.454, 6.954], [8.068, 10.243, 4.937], [2.624, 1.356, 0.027], [9.523, 10.141, 7.186], [1.164, 7.638, 5.335], [7.358, 10.426, 9.611], [2.827, 5.117, 9.886], [2.373, 1.615, 4.008], [1.433, 9.133, 7.986], [1.931, 1.384, 6.441], [0.672, 1.381, 1.834], [0.644, 5.378, 4.328], [9.367, 2.489, 2.36], [10.006, 6.516, 6.033], [0.38, 3.679, 7.02], [1.813, 10.196, 11.335], [4.324, 2.213, 9.646], [6.778, 2.392, 0.372], [6.699, 11.26, 6.899], [7.375, 1.52, 4.238], [3.435, 0.069, 2.054], [2.916, 10.208, 4.165], [4.167, 9.189, 1.216], [9.471, 1.149, 5.834]], "Ta": [[5.948, 6.7, 7.383], [9.919, 10.743, 5.11], [6.459, 11.269, 4.881], [4.469, 4.088, 9.375], [2.541, 1.874, 2.145], [10.083, 2.077, 9.525], [1.665, 6.699, 10.663], [7.71, 10.036, 7.824], [9.215, 4.129, 1.095], [7.202, 0.628, 10.966], [0.131, 10.578, 7.923], [2.37, 1.755, 9.573], [9.153, 2.213, 4.316], [7.886, 4.874, 9.124], [3.12, 0.193, 5.494], [8.461, 5.768, 5.341]]}}, "structure_relaxed_by_dft": {"cubic_cell_side_angstrom": 11.321, "positions_angstrom": {"Nb": [[1.25, 4.498, 8.439], [3.262, 9.178, 8.391], [10.787, 7.301, 4.251], [1.247, 2.881, 5.436], [10.241, 0.897, 1.398], [2.219, 6.15, 5.51], [1.206, 5.428, 2.491], [3.699, 10.616, 0.25], [4.484, 9.765, 3.119], [5.763, 3.676, 1.335], [0.012, 9.742, 11.176], [4.865, 6.348, 3.922]], "O": [[8.297, 1.403, 9.534], [8.341, 0.205, 0.869], [0.795, 2.769, 9.629], [9.922, 0.416, 3.475], [5.289, 9.636, 4.906], [5.205, 7.874, 3.025], [5.429, 0.072, 0.109], [9.469, 3.698, 8.74], [1.691, 0.15, 8.781], [0.324, 10.638, 5.966], [6.512, 3.685, 9.189], [1.911, 5.911, 7.384], [10.72, 0.956, 8.137], [2.58, 4.16, 5.333], [10.568, 10.247, 1.465], [0.31, 7.862, 11.171], [9.04, 6.513, 3.669], [5.022, 4.53, 11.188], [10.294, 9.058, 4.198], [11.078, 2.741, 4.37], [10.772, 0.509, 10.85], [7.145, 8.316, 7.307], [4.609, 7.97, 7.877], [8.623, 5.075, 10.875], [5.864, 10.985, 2.947], [2.21, 6.128, 0.994], [10.789, 4.911, 1.719], [2.931, 6.191, 3.547], [7.777, 5.445, 7.205], [5.32, 4.884, 2.946], [4.075, 6.643, 5.726], [2.822, 3.283, 8.243], [8.646, 3.973, 4.92], [4.713, 0.965, 5.307], [10.559, 9.707, 9.417], [6.494, 6.397, 5.31], [0.356, 7.216, 2.615], [9.901, 2.677, 0.075], [2.85, 7.897, 9.899], [0.352, 5.621, 9.661], [3.95, 10.379, 9.625], [7.525, 4.399, 1.946], [4.387, 2.561, 1.92], [6.692, 6.422, 9.136], [4.882, 5.108, 7.768], [1.973, 3.694, 2.242], [3.415, 10.374, 6.891], [8.019, 10.214, 4.987], [2.621, 1.374, 0.018], [9.519, 10.082, 7.141], [1.139, 7.642, 5.332], [7.32, 10.355, 9.58], [2.836, 5.095, 9.832], [2.34, 1.581, 3.985], [1.407, 9.019, 7.979], [1.927, 1.411, 6.438], [0.659, 1.403, 1.808], [0.608, 5.374, 4.354], [9.285, 2.488, 2.342], [9.947, 6.563, 6.002], [0.378, 3.682, 6.967], [1.781, 10.167, 11.293], [4.358, 2.162, 9.578], [6.784, 2.396, 0.363], [6.622, 11.225, 6.908], [7.323, 1.527, 4.245], [3.421, 0.053, 2.052], [2.876, 10.12, 4.126], [4.148, 9.129, 1.194], [9.448, 1.161, 5.84]], "Ta": [[5.934, 6.687, 7.363], [9.886, 10.705, 5.097], [6.395, 11.233, 4.884], [4.488, 4.054, 9.323], [2.544, 1.855, 2.103], [10.066, 2.048, 9.491], [1.706, 6.66, 10.62], [7.689, 10.011, 7.79], [9.194, 4.133, 1.12], [7.158, 0.623, 10.902], [0.126, 10.483, 7.894], [2.405, 1.705, 9.493], [9.106, 2.214, 4.318], [7.888, 4.866, 9.094], [3.052, 0.19, 5.443], [8.412, 5.776, 5.308]]}}, "run_times": ["melt and quench on the learned potential PET-MAD-S 1.6, 5 runs (98 atoms): 6,275 to 10,199 s each on 4 vCPUs (AMD EPYC).", "r²SCAN+rVV10 relaxation in VASP, 6 runs (98 atoms): 433 to 1,455 s each on 16 vCPUs (AMD EPYC, Intel Xeon).", "r²SCAN response to a field in VASP, 4 runs (98 atoms): 1,919 to 2,686 s each on 16 vCPUs (AMD EPYC, Intel Xeon).", "r²SCAN+rVV10 force constants in VASP, 4 runs (98 atoms): 536 to 1,220 s each on 16 vCPUs (AMD EPYC, Intel Xeon).", "r²SCAN+rVV10 elastic constants in VASP, 6 runs (98 atoms): 798 to 1,574 s each on 16 vCPUs (AMD EPYC, Intel Xeon).", "HSE06 levels in VASP, 4 runs (98 atoms): 212 to 529 s each on 16 vCPUs (AMD EPYC, Intel Xeon).", "r²SCAN optical spectrum in VASP, 4 runs (98 atoms): 709 to 977 s each on 16 vCPUs (AMD EPYC).", "r²SCAN response to a field in VASP (again, by damped steps, as the Born charges had missed their sum rule) (98 atoms): 2,412 s on 16 vCPUs (Intel Xeon).", "melt and quench on the learned potential PET-MAD-S 1.6 (with VASP's single points, to correct its pressure) (98 atoms): 3,563 s on 4 vCPUs (Intel Xeon)."]}